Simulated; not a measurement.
{"formula": "Am2O2Se", "space_group": "P-3m1", "property": "magnetic ground state among collinear orders", "method": {"name": "r²SCAN", "program": "dft", "known_error": "On compounds of Ce, Yb and the actinides in our tests, it told rightly whether a magnet has a net moment or is an antiferromagnet in 29 of 41, and gave moments to 30 of 43 that have no magnetic order."}, "notes": ["The moments are spins alone, and a site's is that within a sphere whose radius is about 0.4 of its atom's shortest bond.", "The values with spin–orbit coupling rest on a further run, with no atom moved and the spins started along c. All the others leave it out.", "The polarisation is averaged over about 0.1 eV.", "Nearly all the compounds of Am from which the hull is built are copies of like elements' compounds, so a missing competing phase is likelier than usual.", "A partly filled 5f shell has several states in r²SCAN, and a calculation can end in one that is up to 0.1 eV per atom above the lowest, with another gap and another ranking of the magnetic orders. In our tests against measurement, r²SCAN bound trivalent americium too weakly, by about 0.8 eV for each Am atom, and tetravalent by 0.4. So it can make americium divalent where it really isn't.", "The moments on americium are the spins alone, without the orbital moment. In trivalent americium, the usual kind, the orbital moment cancels the spin, so americium may really have no moment.", "r²SCAN can give a metal moments that are too large, or that the real one lacks, and can choose the wrong order."], "caution": "Some of these results are doubtful; see the notes after them.", "values": {"magnetic_order": "ferromagnetic", "kind_of_order_is_decided_in_this_method": true, "net_moment_μB_per_formula_unit": 12.0, "magnetisation_T": 1.49, "site_moments_μB": {"Am": 5.44, "O": -0.08, "Se": -0.12}, "spin_polarisation_at_fermi_level_percent": 100, "whole_band_gap_of_the_insulating_spin_eV": 2.79, "with_spin_orbit": {"sizes_of_spin_moments_μB": {"Am": 5.24}, "net_spin_moment_μB_per_formula_unit": 11.68}, "without_it_on_the_same_k_points": {"sizes_of_spin_moments_μB": {"Am": 5.44}, "net_spin_moment_μB_per_formula_unit": 12.0}, "list_of_orders": [{"order": "parallel spins", "energy_meV_per_magnetic_atom": 0}, {"order": "spins opposed in all of the Am–Am pairs at 3.73 Å, none at 4.61 Å and none at 6.07 Å", "energy_meV_per_magnetic_atom": 11.7}, {"order": "spins opposed in 1/6 of the Am–Am pairs at 3.73 Å, 1/3 at 4.61 Å and 1/3 at 6.07 Å", "energy_meV_per_magnetic_atom": 31}, {"order": "spins opposed in all of the Am–Am pairs at 3.73 Å, all at 4.61 Å and all at 6.07 Å", "energy_meV_per_magnetic_atom": 36}]}, "structure": {"cell": {"a": 3.947, "c": 6.961}, "sites": [["Am", "2d", "1/3", "2/3", 0.2878], ["O", "2d", "1/3", "2/3", 0.623], ["Se", "1a", 0, 0, 0]], "relaxed_in": "r²SCAN", "starting_structure": "a guess, made by putting other elements into another crystal's structure, with its cell estimated from like compounds, by learned potentials and a fit to DFT's volumes"}, "ground_state": {"method": "r²SCAN", "program": "dft", "energy_above_hull_meV_per_atom": 0}, "notes_on_the_results": {"notes": ["By their coarse meshes of k-points, the list's energies can be several meV off.", "One compound that might be among its lowest competing phases, Am₁₀OSe₁₄ (structure by analogy, space group I4_1/acd, with 100 atoms in its primitive cell), went uncalculated, so the energy above the hull may be too low.", "The pairs that Se bridges at over 140° are Am–Se–Am at 6.07 Å (180°).", "This is the lowest state found from nine collinear starts. The list's distances and energies, per Am, are from rougher runs with fewer k-points, on the structure relaxed from parallel spins. With the two compared states relaxed and with the full k-points, the best other state lies 11.4 meV per Am higher. The list leaves out further states, from +39 up.", "It is a half-metal, with its gap in the minority spin. r²SCAN puts the filled 5f levels of americium too high and the empty ones too low, which can close a gap, and then makes its magnetic order and spin polarisation unreliable. Such salts are usually insulators, so the real crystal may well have a gap.", "Spin–orbit coupling takes the ground state's density of states at the Fermi level from 0.56 to 1.09 per eV per atom. So large a change may come from a sharp peak, and is then unreliable."]}}